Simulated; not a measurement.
{"material": "amorphous Nb₄₇Ti₃₈Si₁₅ oxide", "nominal_atomic_percent": {"Nb": 14.53, "O": 69.09, "Si": 4.64, "Ti": 11.75}, "how_its_cells_were_made": "The learned potential PET-MAD-S 1.6 cooled 6 melts of about 99 atoms (starting temperature 3300 to 4200 K) at 72 to 93 K/ps, with its pressure corrected to DFT's, to 45% of their starting temperature, and then to 300 K in a few ps. VASP, in r²SCAN+rVV10 without spin, then relaxed each glass's atoms and volume at 0 K. Springs kept the hot anions from pairing. So fast a quench leaves more disorder than a real glass has, and the composition may really crystallise or unmix.", "cell": "Number 2 of 6. One cell's values scatter about the glass's.", "atoms_in_the_cell": {"Nb": 16, "O": 72, "Si": 4, "Ti": 12}, "structure": {"method": "A learned potential's quench, last relaxed in r²SCAN+rVV10 by our DFT code.", "cubic_cell_side_angstrom": 11.007, "positions_angstrom": {"Nb": [[6.77, 10.46, 8.07], [4.64, 3.09, 5.29], [6.69, 3.75, 0.28], [3.47, 5.39, 3.16], [9.39, 3.05, 8.72], [9.56, 9.12, 4.27], [2.86, 7.98, 6.09], [10.66, 7.2, 6.43], [1.46, 8.02, 3.17], [9.25, 5.41, 0.03], [7.62, 0.05, 0.79], [4.76, 7.81, 8.46], [7.71, 5.56, 3.36], [4.21, 10.08, 2.57], [0.06, 11.0, 10.92], [1.36, 4.4, 6.71]], "O": [[7.04, 10.69, 10.15], [5.25, 4.05, 9.76], [0.41, 8.68, 7.89], [0.41, 3.27, 5.4], [10.31, 10.79, 4.2], [10.37, 1.67, 9.52], [7.76, 4.53, 4.93], [6.3, 9.86, 6.31], [3.01, 9.8, 6.21], [1.35, 5.6, 3.41], [0.54, 3.28, 8.01], [8.81, 3.85, 0.79], [4.96, 9.31, 4.0], [8.46, 0.06, 7.59], [7.57, 3.0, 9.46], [9.77, 4.82, 3.5], [9.7, 9.15, 6.23], [9.11, 2.8, 6.95], [4.64, 9.69, 8.37], [3.08, 7.18, 4.17], [0.64, 6.8, 10.09], [10.43, 5.23, 6.47], [7.42, 7.36, 6.22], [1.18, 0.84, 1.14], [10.0, 4.71, 9.49], [6.76, 4.63, 2.06], [0.53, 3.22, 2.34], [9.43, 2.19, 4.46], [9.67, 7.15, 4.86], [6.79, 8.42, 8.6], [4.77, 7.71, 6.23], [7.99, 4.97, 7.83], [4.95, 3.16, 0.94], [9.8, 9.95, 9.37], [7.06, 1.95, 1.09], [1.95, 7.27, 1.45], [2.42, 2.51, 10.0], [4.71, 4.98, 4.39], [3.71, 0.99, 2.35], [3.08, 3.6, 2.8], [9.38, 0.6, 0.71], [5.96, 10.97, 2.01], [0.17, 0.7, 6.79], [8.26, 9.35, 1.49], [1.54, 1.29, 4.0], [6.49, 7.67, 0.73], [7.38, 5.43, 10.5], [9.52, 7.21, 8.09], [0.25, 9.2, 0.16], [4.35, 1.24, 5.5], [6.64, 6.94, 3.79], [2.83, 1.3, 7.62], [4.27, 8.87, 1.17], [5.67, 3.47, 6.76], [2.46, 5.08, 0.11], [2.74, 4.6, 8.25], [8.62, 6.61, 1.85], [0.99, 8.3, 5.12], [4.43, 7.17, 10.24], [10.68, 8.37, 2.82], [1.53, 6.36, 6.47], [1.23, 0.02, 9.39], [2.89, 3.74, 5.76], [5.8, 6.09, 8.11], [2.98, 7.64, 7.98], [7.76, 9.29, 4.15], [8.98, 7.52, 10.62], [4.47, 6.23, 1.76], [2.34, 9.63, 2.95], [5.64, 0.9, 7.91], [0.04, 5.49, 1.2], [5.71, 2.6, 3.74]], "Si": [[8.06, 7.86, 0.93], [4.91, 7.42, 0.75], [0.16, 4.73, 2.71], [1.35, 6.21, 0.38]], "Ti": [[6.38, 4.31, 8.23], [5.38, 1.88, 2.15], [10.23, 10.34, 7.57], [4.07, 0.19, 7.01], [9.43, 3.77, 5.31], [1.9, 2.0, 2.44], [1.43, 1.69, 8.69], [7.65, 6.86, 7.86], [11.0, 1.37, 5.01], [6.33, 8.43, 5.13], [10.58, 8.26, 9.53], [3.31, 4.07, 9.83]]}}, "density": {"method": "The volume that VASP's r²SCAN+rVV10 gave after the learned potential's quench.", "known_error": "It was 4% from the measured density (root mean square) in 45 oxide glasses and dense films.", "g_per_cm3": 4.14}, "thermal_conductivity": {"method": "Calculated by the harmonic theory of Allen and Feldman, in r²SCAN+rVV10 without spin, by our plane-wave PAW DFT code. That relaxed the cell's atoms again at its volume, to 0.003 eV/Å, and found its force constants by perturbation theory, at 500 eV and Γ. They were interpolated to 4×4×4 wavevectors, with the long-ranged forces of the Born charges. A mode's diffusivity sums its couplings to the others by the heat flux, and we gave that sum's delta function a Gaussian's standard deviation of 1.2 meV, which is four spacings of the lower half of the modes. The modes have Bose–Einstein statistics, and the structure is frozen at every temperature. Anharmonicity, the long free paths of sound waves, any electrons' heat and a film's interfaces are left out.", "known_error": "It usually reads low, and it failed its check on films. For about 55 bulk oxide glasses at room temperature, it gave a median 0.8 of the measured value, and 0.65 to 1.1 for eight in ten. About a quarter of those were measured as diffusivities, which we multiplied by our own heat capacities. For 19 oxide and nitride films the median was 0.8 too, but that range was 0.5 to 1.6, and it predicted the changes between one laboratory's films no better than assuming none. In–Zn and In–Ga–Zn oxides read 0.45 to 0.75, and no oxide of Hf or Zr could be checked. Other temperatures are nearly unchecked, and the cold values can be much lower still, as Si₃N₄'s was at 100 K.", "at_300_k_w_per_m_k": 0.884, "along_x_y_and_z_at_300_k_w_per_m_k": [0.893, 0.905, 0.854], "by_temperature_w_per_m_k": {"100 K": 0.428, "150 K": 0.602, "200 K": 0.726, "250 K": 0.817, "300 K": 0.884, "400 K": 0.971, "500 K": 1.02, "600 K": 1.05}}, "dielectric_response": {"method": "Perturbation theory in r²SCAN+rVV10 by our DFT code, on a shifted 2×2×2 mesh, with the ions' part from the harmonic modes at Γ. One soft mode can dominate that part in a cell.", "known_error": "These weren't themselves checked against measurements. In 356 oxide cells both constants were a median 2% above those of a method in VASP, whose static constant erred by about 25% against measured oxides. That one was 1.6 to 1.8 times too high for five of nine films with much La or Zr, and only 0.4 to 0.6 of the four highest measured constants, those of Nb₂O₅, SrTa₂O₆, LaLuO₃ and a bismuth borate.", "electronic_dielectric_constant": 4.63, "static_dielectric_constant": 20.9, "mean_born_charges_e": {"Nb": 6.03, "O": -2.43, "Si": 4.09, "Ti": 5.17}}, "run_times": ["r²SCAN+rVV10 relaxation, perturbation theory with a field and Allen–Feldman sums in our DFT code (104 atoms): 664 s on 16 vCPUs (AMD EPYC)."]}